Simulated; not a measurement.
{"formula": "Ca3Fe2Si3O12", "space_group": "Ia-3d", "property": "relaxed structure and ground state", "method": {"name": "PBE", "program": "dft", "in_general": "The crystal is relaxed with density functional theory in a plane-wave PAW code, using PBE, a GGA functional, with spin. DFT starts from a learned potential's guess (PET-MAD or PET-OMat) where that lies near the starting structure, and from the starting structure too where the guess goes far. A few collinear magnetic orders are tried wherever a moment survives, and the relaxation keeps the starting symmetry unless such an order lowers it. All this is at 0 K, for perfectly ordered crystals, without zero-point energy, spin–orbit coupling, a Hubbard U or long-range dispersion forces."}, "values": {"volume_Å3_per_atom": 11.32, "density_g_per_cm3": 3.73, "formation_energy_eV_per_atom": -2.544, "band_gap_eV": 0.99, "least_direct_gap_eV": 1.01, "magnetic_order": "antiferromagnetic", "net_spin_moment_μB_per_formula_unit": 0.0, "largest_atomic_spin_moment_μB": 3.84}, "structure": {"cell": {"a": 12.189}, "sites": [["Ca", "24c", 0.125, 0, 0.25], ["Fe", "16a", 0, 0, 0], ["Si", "24d", 0.375, 0, 0.25], ["O", "96h", 0.0393, 0.0489, 0.6559]], "relaxed_in": "PBE", "starting_structure": "a measured one from the Crystallography Open Database", "before_relaxation": {"space_group": "Ia-3d", "cell": {"a": 12.064}, "sites": [["Ca", "24c", 0.125, 0, 0.25], ["Fe", "16a", 0, 0, 0], ["Si", "24d", 0.375, 0, 0.25], ["O", "96h", 0.0393, 0.0486, 0.6554]]}}, "measured": ["Measured at an unlisted temperature: a = 12.064 Å (Pilati et al., Acta Crystallographica B, 1996; COD 2101484). The relaxed volume is 3.1% larger. In the measured cell, the relaxed fractional coordinates put every atom within 0.01 Å of its measured place."], "notes_on_the_results": {"notes": ["Relaxed Ca₃Fe₂Si₃O₁₂: space group Ia-3d, 80 atoms in the primitive cell, 11.32 Å³ per atom, 3.73 g/cm³", "Neighbours: Ca has 8 O (4 at 2.38 and 4 at 2.53 Å). Fe has 6 O at 2.05 Å [FeO₆ octahedron]. Si has 4 O at 1.66 Å [SiO₄ tetrahedron, angles 102 to 113°]. O has 1 Si at 1.66 Å, 1 Fe at 2.05 Å (Si–O–Fe 133°) and 2 Ca at 2.38 and 2.53 Å. The shortest Ca–Si distance is 3.05 Å, Ca–Fe 3.41 Å, Fe–Si 3.41 Å, Ca–Ca 3.73 Å and Si–Si 3.73 Å.", "Formation energy: −2.544 eV per atom, from fcc Ca (space group Fm-3m), ferromagnetic bcc Fe (space group Im-3m), Si (space group Fd-3m) and O₂ molecules.", "Magnetism: antiferromagnetic, with no net moment. Spins are opposed in half of the Fe–Fe pairs at 5.28 Å and in all at 6.09 Å. The spins form (111) layers 1.8 Å apart, two up and two down. The moments within atomic spheres, whose radii are about 0.4 of each atom's shortest bond and so grow with it, are Fe ±3.84, O ±0.09 μB.", "This is the lowest state found from 16 collinear starts. On the structure relaxed from parallel spins, rougher runs with fewer k-points give the states these energies in meV per Fe, by the share of Fe–Fe pairs that are opposed: this order (half at 5.28 Å and all at 6.09 Å), −27; half at 5.28 Å and 2/3 at 6.09 Å, −21; 5/8 at 5.28 Å and half at 6.09 Å, −21; half at 5.28 Å and 7/12 at 6.09 Å, −19.9; all at 5.28 Å and none at 6.09 Å, −19.8; parallel, 0. With the full k-points, and relaxed only where that promised a gain, this state lies 27 meV per Fe below parallel spins. This order promised next to none, so its structure is the one to which the parallel start relaxed. The list leaves out further states, from −19.1 up.", "Band gap (PBE): 0.99 eV, indirect. The least direct gap is 1.01 eV. That is in the zone of the magnetic cell, which is twice as large as the crystal's primitive cell and folds its bands."]}, "run_times": {"this_calculation": ["The learned potential PET-OMat, first guess at the structure, which DFT may not use (80 atoms): 8 s on 4 vCPUs (Intel Xeon).", "PBE single point, 21 runs (spin-polarised): from 11 s to 3.4 min (both of those: 80 atoms, 3×3×3 k-mesh, light settings) on 16 vCPUs, summing to 14 min.", "PBE single point (80 atoms, 3×3×3 k-mesh, light settings): 17 s on 4 vCPUs (AMD EPYC).", "PBE relaxation (80 atoms, 3×3×3 k-mesh, spin-polarised, 6 steps): 28 s on 16 vCPUs (AMD EPYC).", "PBE single point with band energies, 2 runs (160 atoms, 32 k-points, spin-polarised): 5.3 min (bands at 17 k-points) and 8.0 min (bands at 26 k-points) on 16 vCPUs (AMD EPYC).", "Together these used 7.3 vCPU-hours."]}}